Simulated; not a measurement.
{"defect": "a vacancy of Ga", "place": "3.5 Å into the Al₀.₂₅Ga₀.₇₅N from interface 2, the N face, (000-1), of GaN against Al₀.₂₅Ga₀.₇₅N", "stack": "Al₀.₂₅Ga₀.₇₅N on GaN(0001)", "series": ["the Ga vacancy in a stack of Al₀.₂₅Ga₀.₇₅N on GaN(0001), by its depth at interface 2, the N face, (000-1), of GaN against Al₀.₂₅Ga₀.₇₅N"], "model": "The clean cell has 320 atoms and is 12.7 × 11.0 Å in the plane. It repeats 13 Å of GaN and 13 Å of Al₀.₂₅Ga₀.₇₅N, with no vacuum. The cell is a coherent (0001) superlattice of 13 Å of GaN and 13 Å of Al₀.₂₅Ga₀.₇₅N, with GaN's r²SCAN lattice constant in the plane (a = 3.184 Å). The Al₀.₂₅Ga₀.₇₅N is stretched by 0.7%. An alloy is ordered, so that each site's four neighbours have their sublattice's mean composition, and its band edges differ somewhat from a random one's. The stack has no carriers to screen its interfaces' polarisation charges, so each layer has a field, and there is no electron gas. It was built from the ideal lattices, and r²SCAN relaxed its atoms and its period.", "method": "Plane-wave PAW DFT in our DFT code, with waves that fade out about a cutoff of 510 eV and end at 561, the one k-point (¼, ¼, ¼) and 0.01 eV of Gaussian smearing. The meta-GGA r²SCAN and the screened hybrid HSE06 each relaxed all the atoms, at a fixed lattice. The learned potential PET-MAD, which knows no charge, relaxed 86 starts near this site and proposed 32 forms. Rough neutral single points, and then the relaxed states' orbitals, suggested which charges could be stable with the Fermi level between about -0.2 and 3.5 eV on HSE06's scale below. No charge past ±4 was tried, nor past ±2 in a cell that differs from the clean one only by an O atom or an added H. r²SCAN relaxed the likeliest forms, and some that were built by rule, with the charge +4, +3, +2, +1, 0, −1, −2 or −3. In each charge that it held, it also relaxed any new form among the lowest two that another learned potential found from those forms and 32 or more distortions. That search had two rounds, whose starts and forms are counted together, repeats included. The second had more and other distortions, and handed up to twice as many forms to r²SCAN. HSE06 relaxed the lowest of them and further starts, with the charge +4, +3, +2, +1, 0, −1, −2 or −3. Each charge's lowest state was then solved again, in every functional, with a free spin and a search for lower electronic states. A charge counts only if it stays at the defect. Its periodic images are removed by this study's own solution of Komsa and Pasquarello's model, with a Gaussian charge and a fitted dipole between layers of calculated permittivity, lined up at the far atoms. As a check, HSE06 relaxed each state again in a cell of twice the area, without that search. A layer's band edges are calculated apart, in the same functional on a k-mesh, and lined up by the potential at its inner atoms. They are the bulk material's, and lack a thin layer's confinement, though a monolayer's are those of the lone sheet. A crystal's have r²SCAN's shift from spin–orbit coupling, which nothing else has, and a glass's lie in the tails of its bands. No energy has vibrations or temperature.", "known_errors": "Against 10 measured levels of dangling bonds at Si and SiC under SiO₂, HSE06 was 0.58 eV off on average (28% of the gap). That failed our check, as it did no better between like cases than predicting no change. On Si its +1/0 levels were on average 0.31 eV too low (28%), and its 0/−1 levels 0.13 eV too high (12%). On SiC those of a C adatom over a second-layer C, which may not be the measured centre, were 2.01 eV too high (62%). Against 46 measured levels of main-group defects in bulk crystals, placed in the middle of such stacks' channels, HSE06 gave a value for 43, and was 0.13 eV off on average (7% of the gap). That missed our marks, but beat predicting no change between like cases. Against 24 measured levels of transition metals placed likewise, HSE06 was 0.18 eV off on average (13% of the gap). That passed our check. Against 7 measured valence offsets of heterojunctions, HSE06 was 0.12 eV off on average (23% of their size). That missed our marks, but beat predicting no change between like cases. HSE06's isotropic hyperfine couplings were a median of 22% from 9 measured ones. That missed our marks, but beat predicting no change between like cases. A 4×4 k-mesh moved r²SCAN's formation energies of seven defects by up to 0.03 eV (about 1%) in a stack on Si that is 12 Å wide, and a Si vacancy's by 0.18 eV (about 5%) in one of 11 Å. The search for forms had one round unless the method says two, and it can miss a lower one, above all in a glass. After one round, a harder search put some charge over 0.1 eV lower in r²SCAN in 18 of 70 random defects, by 0.55 eV on average (19% of those formation energies) and up to 1.3. After two, a third round did so in 8 of 50 others, by 0.47 eV on average (23% of those formation energies) and up to 1.0. A state with fewer than two unpaired electrons had our DFT code's light search for lower electronic states, and its standard one lowered none of 180 such states. In 139 defects, VASP's r²SCAN levels on the same structures differed by 0.02 eV on average (0.8% of the first layer's HSE06 gap).", "notes": ["In HSE06's charge +4, +3 and +2 a neighbouring N has moved into the vacant site and left its own, which makes another defect. So a level between such a charge and another joins two different defects.", "In HSE06 these atoms have left their sites in the clean stack, by up to 3.0 Å: in charge +4, +3 and +2, N257. The energies and levels of such a charge include that rearrangement.", "HSE06's charge +1 has opposed spins, and is a broken-symmetry state."], "conventions": "Edges, levels and orbitals count from each functional's own valence edge of GaN, where that layer comes nearest to the defect. A formation energy has the Fermi level there, and exchanges atoms with α-Ga. A solid element has its r²SCAN structure, a dense k-mesh, and no spin unless it's Cr, Mn, Fe, Co or Ni. A hybrid's energy for a metal is a doubtful zero, as the program often warned there of an unstable state, and its search lowered Co and Ni by 0.1 to 0.3 eV an atom. Atoms keep their numbers in the clean stack. The near atoms' places count from the defect's centre, with z across the layers. Each is at its periodic image nearest that, so a bond may cross the cell's edge. An IAO charge is an atom's charge in our DFT code's intrinsic atomic orbitals. A distortion includes any shift of whole layers against each other, which so small a cell can exaggerate.", "the_site_in_the_clean_stack_in_HSE06": {"atoms": [{"atom": "Ga281", "bonds_angstrom": ["N 1.949", "N 1.956", "N 1.957", "N 1.957"], "bond_angles_degrees": [108.4, 108.4, 109.2, 109.3, 109.3, 112.2], "iao_charge": 0.85}], "distances_between_its_neighbours_angstrom": [3.17, 3.17, 3.18, 3.18, 3.19, 3.25]}, "band_edges_eV": {"HSE06": {"GaN": {"valence": 0.0, "conduction": 3.21}, "Al₀.₂₅Ga₀.₇₅N": {"valence": -0.24, "conduction": 3.47}}, "HISS": {"GaN": {"valence": 0.0, "conduction": 4.06}, "Al₀.₂₅Ga₀.₇₅N": {"valence": -0.27, "conduction": 4.32}}, "TASK": {"GaN": {"valence": 0.0, "conduction": 3.11}, "Al₀.₂₅Ga₀.₇₅N": {"valence": -0.25, "conduction": 3.42}}, "r²SCAN": {"GaN": {"valence": 0.0, "conduction": 2.36}, "Al₀.₂₅Ga₀.₇₅N": {"valence": -0.24, "conduction": 2.66}}, "G₀W₀ from HSE06, in the bulk crystal, on HSE06's scale, with no like correction to the defect's levels": {"known_error": "G₀W₀'s edges aren't shown to be better than the hybrids'. It has no vertex terms or vibrations, its gap of Si is 1.41 eV, or 26% over the 1.12 measured at room temperature, and a start from r²SCAN made seven crystals' gaps 6 to 15% narrower.", "GaN": {"valence": -0.8, "conduction": 3.11}, "Al₀.₂₅Ga₀.₇₅N": {"valence": -1.07, "conduction": 3.41}}}, "lowest held charges as the Fermi level rises through the gap of GaN": {"HSE06": ["+4", "+3", "0", "−1", "−2", "−3"], "HISS": ["+4", "+3", "+1", "0", "−1", "−2", "−3"], "TASK": ["0", "−1", "−2", "−3"], "r²SCAN": ["0", "−1", "−2", "−3"]}, "charge_transition_levels": [{"charges": "+4/+3", "eV": {"HSE06": 0.0, "HISS": 0.43, "TASK": -0.55, "r²SCAN": -0.5}, "against GaN": {"in the gap": ["HSE06", "HISS"], "under the valence edge": ["TASK", "r²SCAN"]}, "in_HSE06": {"both_charges_can_be_the_lowest": true, "mass_weighted_distortion_angstrom_root_u": 2.0, "from the edges of GaN, eV": {"over_valence": 0.0, "under_conduction": 3.21}, "from the edges of Al₀.₂₅Ga₀.₇₅N, eV": {"over_valence": 0.25, "under_conduction": 3.47}, "at the fixed atoms of charge +4": {"vertical_level_eV": 0.73, "relaxation_energy_eV": 0.73}, "eV in a cell of twice the area": -0.01}}, {"charges": "+3/+2", "eV": {"HSE06": 0.95, "HISS": 1.27, "TASK": 0.43, "r²SCAN": 0.35}, "against GaN": {"in the gap": ["HSE06", "HISS", "TASK", "r²SCAN"]}, "in_HSE06": {"both_charges_can_be_the_lowest": false, "mass_weighted_distortion_angstrom_root_u": 4.3, "note": "The two charges differ in their bonds, so the distortion and any relaxation energy include that rebonding, which may have a barrier.", "from the edges of GaN, eV": {"over_valence": 0.95, "under_conduction": 2.26}, "from the edges of Al₀.₂₅Ga₀.₇₅N, eV": {"over_valence": 1.2, "under_conduction": 2.52}, "at the fixed atoms of charge +3": {"vertical_level_eV": 2.03, "relaxation_energy_eV": 1.08}, "at the fixed atoms of charge +2": {"vertical_level_eV": -0.16, "relaxation_energy_eV": 1.11}, "eV in a cell of twice the area": 0.94}}, {"charges": "+3/0", "eV": {"HSE06": 0.69, "HISS": 0.94, "TASK": -0.03, "r²SCAN": -0.05}, "against GaN": {"in the gap": ["HSE06", "HISS"], "under the valence edge": ["TASK", "r²SCAN"]}, "in_HSE06": {"both_charges_can_be_the_lowest": true, "mass_weighted_distortion_angstrom_root_u": 11.4, "note": "The two charges differ in their bonds, so the distortion and any relaxation energy include that rebonding, which may have a barrier.", "from the edges of GaN, eV": {"over_valence": 0.69, "under_conduction": 2.52}, "from the edges of Al₀.₂₅Ga₀.₇₅N, eV": {"over_valence": 0.94, "under_conduction": 2.78}, "eV in a cell of twice the area": 0.66}}, {"charges": "+2/+1", "eV": {"HSE06": 0.51, "HISS": 0.21, "TASK": -0.46, "r²SCAN": -0.45}, "against GaN": {"in the gap": ["HSE06", "HISS"], "under the valence edge": ["TASK", "r²SCAN"]}, "in_HSE06": {"both_charges_can_be_the_lowest": false, "mass_weighted_distortion_angstrom_root_u": 10.8, "note": "The two charges differ in their bonds, so the distortion and any relaxation energy include that rebonding, which may have a barrier.", "from the edges of GaN, eV": {"over_valence": 0.51, "under_conduction": 2.7}, "from the edges of Al₀.₂₅Ga₀.₇₅N, eV": {"over_valence": 0.75, "under_conduction": 2.96}, "at the fixed atoms of charge +2": {"vertical_level_eV": 2.62, "relaxation_energy_eV": 2.11}, "eV in a cell of twice the area": 0.4}}, {"charges": "+1/0", "eV": {"HSE06": 0.62, "HISS": 1.35, "TASK": -0.05, "r²SCAN": -0.05}, "against GaN": {"in the gap": ["HSE06", "HISS"], "under the valence edge": ["TASK", "r²SCAN"]}, "in_HSE06": {"both_charges_can_be_the_lowest": false, "mass_weighted_distortion_angstrom_root_u": 1.4, "from the edges of GaN, eV": {"over_valence": 0.62, "under_conduction": 2.59}, "from the edges of Al₀.₂₅Ga₀.₇₅N, eV": {"over_valence": 0.87, "under_conduction": 2.85}, "at the fixed atoms of charge +1": {"vertical_level_eV": 0.99, "relaxation_energy_eV": 0.37}, "at the fixed atoms of charge 0": {"vertical_level_eV": 0.27, "relaxation_energy_eV": 0.36}, "eV in a cell of twice the area": 0.63}}, {"charges": "0/−1", "eV": {"HSE06": 1.35, "HISS": 1.61, "TASK": 0.81, "r²SCAN": 0.88}, "against GaN": {"in the gap": ["HSE06", "HISS", "TASK", "r²SCAN"]}, "in_HSE06": {"both_charges_can_be_the_lowest": true, "mass_weighted_distortion_angstrom_root_u": 2.0, "from the edges of GaN, eV": {"over_valence": 1.35, "under_conduction": 1.87}, "from the edges of Al₀.₂₅Ga₀.₇₅N, eV": {"over_valence": 1.59, "under_conduction": 2.13}, "at the fixed atoms of charge 0": {"vertical_level_eV": 1.94, "relaxation_energy_eV": 0.59}, "at the fixed atoms of charge −1": {"vertical_level_eV": 0.81, "relaxation_energy_eV": 0.53}, "eV in a cell of twice the area": 1.33}}, {"charges": "−1/−2", "eV": {"HSE06": 1.7, "HISS": 2.12, "TASK": 1.19, "r²SCAN": 1.25}, "against GaN": {"in the gap": ["HSE06", "HISS", "TASK", "r²SCAN"]}, "in_HSE06": {"both_charges_can_be_the_lowest": true, "mass_weighted_distortion_angstrom_root_u": 1.6, "from the edges of GaN, eV": {"over_valence": 1.7, "under_conduction": 1.51}, "from the edges of Al₀.₂₅Ga₀.₇₅N, eV": {"over_valence": 1.94, "under_conduction": 1.77}, "at the fixed atoms of charge −1": {"vertical_level_eV": 2.32, "relaxation_energy_eV": 0.62}, "at the fixed atoms of charge −2": {"vertical_level_eV": 1.18, "relaxation_energy_eV": 0.52}, "eV in a cell of twice the area": 1.74}}, {"charges": "−2/−3", "eV": {"HSE06": 2.11, "HISS": 2.59, "TASK": 1.61, "r²SCAN": 1.63}, "against GaN": {"in the gap": ["HSE06", "HISS", "TASK", "r²SCAN"]}, "in_HSE06": {"both_charges_can_be_the_lowest": true, "mass_weighted_distortion_angstrom_root_u": 1.6, "from the edges of GaN, eV": {"over_valence": 2.11, "under_conduction": 1.1}, "from the edges of Al₀.₂₅Ga₀.₇₅N, eV": {"over_valence": 2.36, "under_conduction": 1.36}, "at the fixed atoms of charge −2": {"vertical_level_eV": 2.84, "relaxation_energy_eV": 0.73}, "at the fixed atoms of charge −3": {"vertical_level_eV": 1.54, "relaxation_energy_eV": 0.57}, "eV in a cell of twice the area": 2.11}}], "U = E(q+1) + E(q−1) − 2E(q), in eV, by q": {"+3": {"HSE06": 0.95, "HISS": 0.84, "TASK": 0.97, "r²SCAN": 0.85}, "+2": {"HSE06": -0.45, "HISS": -1.07, "TASK": -0.89, "r²SCAN": -0.8}, "+1": {"HSE06": 0.12, "HISS": 1.14, "TASK": 0.41, "r²SCAN": 0.4}, "0": {"HSE06": 0.72, "HISS": 0.26, "TASK": 0.87, "r²SCAN": 0.93}, "−1": {"HSE06": 0.35, "HISS": 0.51, "TASK": 0.38, "r²SCAN": 0.37}, "−2": {"HSE06": 0.41, "HISS": 0.46, "TASK": 0.41, "r²SCAN": 0.38}}, "charge_states": [{"charge": "+4", "formation_energy_eV": {"HSE06": 5.77, "HISS": 4.86, "r²SCAN": 8.09}, "in_HSE06": {"net_spin_moment_mu_B": 1, "atoms": [{"atom": "N257", "bonds_angstrom": {"N261": 1.395, "Al273": 2.004, "Ga288": 2.082, "Ga245": 2.148}, "bond_angles_degrees": [99.8, 100.7, 103.0, 108.5, 118.8, 124.0], "iao_charge": -0.56, "iao_charge_in_the_clean_stack": -0.91}, {"atom": "N261", "bonds_angstrom": {"N297": 1.262, "N257": 1.395}, "bond_angles_degrees": [120.6], "iao_charge": 0.08, "iao_charge_in_the_clean_stack": -0.91}, {"atom": "N297", "bonds_angstrom": {"N261": 1.262, "Ga309": 2.041, "Al305": 2.097}, "bond_angles_degrees": [109.4, 117.5, 119.2], "iao_charge": -0.39, "iao_charge_in_the_clean_stack": -0.91}, {"atom": "N270", "bonds_angstrom": {"Al274": 1.88, "Ga279": 1.933, "Ga254": 1.953}, "bond_angles_degrees": [113.8, 114.8, 118.4], "iao_charge": -0.63, "iao_charge_in_the_clean_stack": -0.91}, {"atom": "Al241", "bonds_angstrom": {"N237": 1.828, "N233": 1.831, "N229": 1.833}, "bond_angles_degrees": [119.1, 120.0, 120.2], "iao_charge": 1.13, "iao_charge_in_the_clean_stack": 1.08}, {"atom": "Ga245", "bonds_angstrom": {"N233": 1.917, "N225": 1.931, "N240": 1.946, "N257": 2.148}, "bond_angles_degrees": [107.2, 107.9, 109.0, 109.5, 111.5, 111.7], "iao_charge": 0.88, "iao_charge_in_the_clean_stack": 0.85}, {"atom": "Ga277", "bonds_angstrom": {"N265": 1.865, "N271": 1.872, "N293": 1.875}, "bond_angles_degrees": [115.5, 115.7, 121.7], "iao_charge": 0.9, "iao_charge_in_the_clean_stack": 0.85}, {"atom": "Ga285", "bonds_angstrom": {"N266": 1.864, "N263": 1.871, "N301": 1.877}, "bond_angles_degrees": [115.9, 116.0, 121.9], "iao_charge": 0.91, "iao_charge_in_the_clean_stack": 0.85}], "distances_across_the_defect_angstrom": {"N261–N297": 1.26, "N257–N261": 1.39, "N257–N297": 2.31, "N261–N270": 2.93, "N257–N270": 3.39, "N297–N270": 3.39}, "new_bonds_angstrom": {"Ga245–N257": 2.15, "N257–N261": 1.39, "N257–Al273": 2.0, "N257–Ga288": 2.08, "N261–N297": 1.26}, "broken_bonds_angstrom": {"Al241–N257": 4.17, "Ga245–N261": 3.07, "N257–Ga277": 3.76, "N257–Ga285": 5.04, "N261–Al273": 2.63, "N261–Ga288": 3.09, "N297–Ga318": 2.92}, "largest_move_of_a_host_atom_angstrom": {"within 5 Å": 3.02, "beyond": 0.16}, "hirshfeld_spins": {"N270": 0.75}, "hyperfine_couplings_MHz": [{"atom": "Ga279", "isotope": "Ga-69", "isotropic": -112.6, "principal_values": [-114.9, -112.8, -110.1]}, {"atom": "N270", "isotope": "N-14", "isotropic": 30.9, "principal_values": [-8.3, -7.7, 108.8]}, {"atom": "Ga254", "isotope": "Ga-69", "isotropic": -95.2, "principal_values": [-100.7, -96.7, -88.1]}, {"atom": "Al274", "isotope": "Al-27", "isotropic": -31.6, "principal_values": [-33.3, -32.5, -29.0]}], "localised_orbitals": [{"eV": 0.61, "spin": "down", "filling": 0.0, "share_on_the_near_atoms": 0.83, "largest_shares": {"N270": 0.66}}, {"eV": 1.43, "spin": "up", "filling": 0.0, "share_on_the_near_atoms": 0.82, "largest_shares": {"N261": 0.32, "N297": 0.23, "N257": 0.08, "Ga318": 0.06}}, {"eV": 1.46, "spin": "down", "filling": 0.0, "share_on_the_near_atoms": 0.81, "largest_shares": {"N261": 0.3, "N297": 0.21, "N257": 0.07, "Ga318": 0.06}}], "included_correction_for_periodic_images_eV": 1.39, "near_atoms_angstrom": {"N261": [-0.65, -0.14, 0.21], "N297": [-0.47, -0.1, 1.46], "N257": [-1.5, 0.78, -0.41], "N270": [1.86, 1.05, -0.71], "Ga245": [-1.54, 0.86, -2.55], "Al305": [-0.05, -1.88, 2.49], "N233": [0.04, -0.02, -3.18], "Ga288": [-1.57, 2.8, 0.06], "Ga254": [1.64, 0.92, -2.65], "Al274": [3.25, 0.0, -0.01], "Ga279": [1.61, 2.83, -0.01], "Al273": [-3.28, -0.04, 0.05], "Ga309": [-1.76, 1.02, 2.57], "Ga318": [1.88, 1.12, 2.66], "Ga285": [1.89, -2.91, 0.08], "Ga277": [-1.91, -2.92, 0.09], "N301": [1.54, -2.7, 1.91], "N266": [3.2, -1.79, -0.64], "N293": [-1.61, -2.75, 1.94], "N265": [-3.21, -1.8, -0.62], "Al241": [0.02, -1.85, -3.27], "N240": [-1.6, 2.72, -3.11], "N225": [-3.14, 0.0, -3.2], "N229": [-1.57, -2.76, -3.18], "N237": [1.6, -2.76, -3.19], "N263": [1.56, -4.61, -0.63], "N271": [-1.56, -4.62, -0.63]}}, "change of HSE06's formation energy in a cell of twice the area, eV": 0.12, "higher_forms_without_the_electronic_search": {"r²SCAN": [{"eV_higher": 0.13, "net_spin_moment_mu_B": 1, "new_bonds_angstrom": {"N257–N261": 1.41, "N261–N297": 1.27}, "broken_bonds_angstrom": {"Ga245–N261": 3.75, "N261–Al273": 3.1, "N261–Ga288": 3.79, "N297–Ga318": 2.88}}, {"eV_higher": 0.27, "net_spin_moment_mu_B": 1, "new_bonds_angstrom": {"N257–N261": 1.45, "N261–N270": 1.47, "N261–N297": 1.44}, "broken_bonds_angstrom": {"Ga245–N261": 4.0, "N261–Al273": 3.95, "N261–Ga288": 3.93}}, {"eV_higher": 0.33, "net_spin_moment_mu_B": 1, "new_bonds_angstrom": {"N261–N270": 1.4, "N261–N297": 1.28}, "broken_bonds_angstrom": {"Ga245–N261": 3.78, "N261–Al273": 3.86, "N261–Ga288": 3.12, "N297–Al305": 2.81}}]}}, {"charge": "+3", "formation_energy_eV": {"HSE06": 5.77, "HISS": 5.3, "r²SCAN": 7.59}, "in_HSE06": {"net_spin_moment_mu_B": 0, "atoms": [{"atom": "N257", "bonds_angstrom": {"N261": 1.4, "Al273": 1.985, "Ga288": 2.08, "Ga245": 2.144}, "bond_angles_degrees": [98.8, 100.1, 103.6, 109.4, 118.7, 124.5], "iao_charge": -0.56, "iao_charge_in_the_clean_stack": -0.91}, {"atom": "N261", "bonds_angstrom": {"N297": 1.262, "N257": 1.4}, "bond_angles_degrees": [120.3], "iao_charge": 0.1, "iao_charge_in_the_clean_stack": -0.91}, {"atom": "N297", "bonds_angstrom": {"N261": 1.262, "Ga309": 2.027, "Al305": 2.066}, "bond_angles_degrees": [110.8, 117.2, 118.5], "iao_charge": -0.39, "iao_charge_in_the_clean_stack": -0.91}, {"atom": "N270", "bonds_angstrom": {"Al274": 1.803, "Ga279": 1.862, "Ga254": 1.873}, "bond_angles_degrees": [109.8, 111.2, 115.0], "iao_charge": -1.0, "iao_charge_in_the_clean_stack": -0.91}, {"atom": "Al241", "bonds_angstrom": {"N233": 1.819, "N237": 1.825, "N229": 1.833}, "bond_angles_degrees": [119.6, 119.8, 120.5], "iao_charge": 1.13, "iao_charge_in_the_clean_stack": 1.08}, {"atom": "Ga245", "bonds_angstrom": {"N233": 1.913, "N225": 1.94, "N240": 1.953, "N257": 2.144}, "bond_angles_degrees": [107.0, 108.3, 109.1, 109.5, 111.4, 111.5], "iao_charge": 0.88, "iao_charge_in_the_clean_stack": 0.85}, {"atom": "Ga277", "bonds_angstrom": {"N265": 1.866, "N271": 1.875, "N293": 1.876}, "bond_angles_degrees": [115.1, 115.6, 121.5], "iao_charge": 0.89, "iao_charge_in_the_clean_stack": 0.85}, {"atom": "Ga285", "bonds_angstrom": {"N266": 1.86, "N263": 1.875, "N301": 1.882}, "bond_angles_degrees": [115.0, 116.4, 122.1], "iao_charge": 0.91, "iao_charge_in_the_clean_stack": 0.85}], "distances_across_the_defect_angstrom": {"N261–N297": 1.26, "N257–N261": 1.4, "N257–N297": 2.31, "N261–N270": 2.83, "N297–N270": 3.27, "N257–N270": 3.27}, "new_bonds_angstrom": {"Ga245–N257": 2.14, "N257–N261": 1.4, "N257–Al273": 1.99, "N257–Ga288": 2.08, "N261–N297": 1.26}, "broken_bonds_angstrom": {"Al241–N257": 4.12, "Ga245–N261": 3.07, "N257–Ga277": 3.73, "N257–Ga285": 5.02, "N261–Al273": 2.6, "N261–Ga288": 3.1, "N297–Ga318": 2.92}, "largest_move_of_a_host_atom_angstrom": {"within 5 Å": 3.01, "beyond": 0.13}, "localised_orbitals": [{"eV": -0.51, "spin": "both", "filling": 1.0, "share_on_the_near_atoms": 0.74, "largest_shares": {"N270": 0.59}}, {"eV": 1.83, "spin": "both", "filling": 0.0, "share_on_the_near_atoms": 0.81, "largest_shares": {"N261": 0.31, "N297": 0.21, "N257": 0.07, "Ga318": 0.07}}, {"eV": 2.3, "spin": "both", "filling": 0.0, "share_on_the_near_atoms": 0.57, "largest_shares": {"Ga285": 0.21, "Ga277": 0.15, "N261": 0.09, "Al241": 0.05}}], "included_correction_for_periodic_images_eV": 0.75, "near_atoms_angstrom": {"N261": [-0.69, -0.18, 0.23], "N297": [-0.5, -0.13, 1.48], "N257": [-1.52, 0.76, -0.4], "N270": [1.74, 0.97, -0.64], "Ga245": [-1.53, 0.85, -2.54], "Al305": [-0.06, -1.88, 2.48], "Ga254": [1.65, 0.93, -2.51], "Al274": [3.17, 0.06, -0.04], "Ga279": [1.62, 2.73, -0.05], "N233": [0.04, -0.02, -3.19], "Ga288": [-1.55, 2.79, 0.06], "Ga309": [-1.76, 1.02, 2.56], "Al273": [-3.28, -0.04, 0.05], "Ga318": [1.87, 1.12, 2.63], "Ga285": [1.9, -2.89, 0.07], "Ga277": [-1.9, -2.92, 0.1], "N301": [1.53, -2.69, 1.91], "Al241": [0.02, -1.84, -3.2], "N266": [3.21, -1.78, -0.64], "N265": [-3.22, -1.81, -0.62], "N293": [-1.62, -2.76, 1.94], "N240": [-1.6, 2.72, -3.11], "N229": [-1.56, -2.75, -3.17], "N225": [-3.14, 0.0, -3.2], "N237": [1.6, -2.76, -3.19], "N263": [1.56, -4.59, -0.63], "N271": [-1.55, -4.61, -0.62]}}, "change of HSE06's formation energy in a cell of twice the area, eV": 0.11, "higher_forms_without_the_electronic_search": {"r²SCAN": [{"eV_higher": 0.1, "net_spin_moment_mu_B": 0, "new_bonds_angstrom": {"N257–N261": 1.43, "N261–N297": 1.28}, "broken_bonds_angstrom": {"Ga245–N261": 3.72, "N261–Al273": 3.07, "N261–Ga288": 3.76, "N297–Ga318": 2.85}}, {"eV_higher": 0.26, "net_spin_moment_mu_B": 0, "new_bonds_angstrom": {"N257–N261": 1.57, "N261–N270": 1.58, "N261–N297": 1.58}, "broken_bonds_angstrom": {"Ga245–N261": 3.71, "N261–Al273": 3.68, "N261–Ga288": 3.65}}]}}, {"charge": "+2", "formation_energy_eV": {"HSE06": 6.72, "HISS": 6.57, "r²SCAN": 7.94}, "in_HSE06": {"net_spin_moment_mu_B": 1, "atoms": [{"atom": "N257", "bonds_angstrom": {"N261": 1.449, "Al273": 1.95, "Ga288": 2.047, "Ga245": 2.138}, "bond_angles_degrees": [99.0, 100.4, 102.7, 109.5, 118.7, 124.7], "iao_charge": -0.57, "iao_charge_in_the_clean_stack": -0.91}, {"atom": "N261", "bonds_angstrom": {"N297": 1.428, "N257": 1.449}, "bond_angles_degrees": [119.0], "iao_charge": -0.05, "iao_charge_in_the_clean_stack": -0.91}, {"atom": "N297", "bonds_angstrom": {"N261": 1.428, "Ga309": 1.987, "Al305": 1.993, "Ga318": 2.189}, "bond_angles_degrees": [100.3, 103.3, 107.6, 109.2, 109.3, 126.2], "iao_charge": -0.56, "iao_charge_in_the_clean_stack": -0.91}, {"atom": "N270", "bonds_angstrom": {"Al274": 1.802, "Ga254": 1.861, "Ga279": 1.864}, "bond_angles_degrees": [110.7, 112.0, 116.3], "iao_charge": -0.99, "iao_charge_in_the_clean_stack": -0.91}, {"atom": "Al241", "bonds_angstrom": {"N233": 1.817, "N237": 1.824, "N229": 1.831}, "bond_angles_degrees": [119.7, 119.7, 120.5], "iao_charge": 1.13, "iao_charge_in_the_clean_stack": 1.08}, {"atom": "Ga245", "bonds_angstrom": {"N233": 1.921, "N225": 1.955, "N240": 1.965, "N257": 2.138}, "bond_angles_degrees": [105.4, 109.4, 110.0, 110.5, 110.5, 111.1], "iao_charge": 0.87, "iao_charge_in_the_clean_stack": 0.85}, {"atom": "Ga277", "bonds_angstrom": {"N265": 1.868, "N293": 1.873, "N271": 1.893}, "bond_angles_degrees": [114.4, 116.2, 119.2], "iao_charge": 0.88, "iao_charge_in_the_clean_stack": 0.85}, {"atom": "Ga285", "bonds_angstrom": {"N266": 1.865, "N301": 1.878, "N263": 1.88}, "bond_angles_degrees": [114.9, 117.7, 120.6], "iao_charge": 0.9, "iao_charge_in_the_clean_stack": 0.85}], "distances_across_the_defect_angstrom": {"N261–N297": 1.43, "N257–N261": 1.45, "N257–N297": 2.48, "N261–N270": 2.83, "N297–N270": 3.25, "N257–N270": 3.28}, "new_bonds_angstrom": {"Ga245–N257": 2.14, "N257–N261": 1.45, "N257–Al273": 1.95, "N257–Ga288": 2.05, "N261–N297": 1.43}, "broken_bonds_angstrom": {"Al241–N257": 4.11, "Ga245–N261": 3.11, "N257–Ga277": 3.66, "N257–Ga285": 4.97, "N261–Al273": 2.63, "N261–Ga288": 3.11}, "largest_move_of_a_host_atom_angstrom": {"within 5 Å": 3.0, "beyond": 0.13}, "hirshfeld_spins": {"N261": 0.59, "N257": 0.1}, "hyperfine_couplings_MHz": [{"atom": "Ga318", "isotope": "Ga-69", "isotropic": 183.7, "principal_values": [169.2, 169.6, 212.4]}, {"atom": "N261", "isotope": "N-14", "isotropic": 54.6, "principal_values": [16.4, 16.7, 130.8]}, {"atom": "Al273", "isotope": "Al-27", "isotropic": 47.6, "principal_values": [44.0, 44.5, 54.2]}, {"atom": "N257", "isotope": "N-14", "isotropic": 0.6, "principal_values": [-4.6, -3.7, 10.0]}], "localised_orbitals": [{"eV": -0.34, "spin": "up", "filling": 1.0, "share_on_the_near_atoms": 0.73, "largest_shares": {"N270": 0.32, "N261": 0.12, "N297": 0.11, "N257": 0.07}}, {"eV": -0.14, "spin": "down", "filling": 1.0, "share_on_the_near_atoms": 0.78, "largest_shares": {"N270": 0.61}}, {"eV": 0.03, "spin": "up", "filling": 1.0, "share_on_the_near_atoms": 0.82, "largest_shares": {"N270": 0.3, "N261": 0.25, "N297": 0.08, "N257": 0.07}}, {"eV": 2.46, "spin": "down", "filling": 0.0, "share_on_the_near_atoms": 0.57, "largest_shares": {"Ga277": 0.19, "Ga285": 0.17, "N261": 0.11, "Al241": 0.06}}, {"eV": 2.46, "spin": "up", "filling": 0.0, "share_on_the_near_atoms": 0.54, "largest_shares": {"Ga285": 0.2, "Ga277": 0.19, "Al241": 0.07, "N261": 0.06}}, {"eV": 2.76, "spin": "down", "filling": 0.0, "share_on_the_near_atoms": 0.81, "largest_shares": {"N261": 0.42, "N257": 0.07, "N297": 0.07}}], "included_correction_for_periodic_images_eV": 0.33, "near_atoms_angstrom": {"N261": [-0.6, -0.2, 0.3], "N297": [-0.25, -0.01, 1.67], "N257": [-1.48, 0.76, -0.35], "N270": [1.78, 1.0, -0.65], "Ga245": [-1.51, 0.86, -2.48], "Ga318": [1.56, 0.96, 2.42], "Al305": [-0.06, -1.81, 2.5], "Ga254": [1.66, 0.94, -2.51], "Ga288": [-1.52, 2.76, 0.07], "N233": [0.06, -0.01, -3.18], "Al274": [3.19, 0.06, -0.04], "Ga279": [1.63, 2.75, -0.04], "Al273": [-3.21, -0.03, 0.07], "Ga309": [-1.71, 0.98, 2.58], "Ga277": [-1.85, -2.86, 0.11], "Ga285": [1.89, -2.87, 0.09], "N301": [1.52, -2.69, 1.92], "Al241": [0.03, -1.83, -3.16], "N266": [3.21, -1.78, -0.64], "N265": [-3.21, -1.8, -0.61], "N293": [-1.61, -2.74, 1.97], "N240": [-1.59, 2.72, -3.1], "N225": [-3.12, 0.01, -3.19], "N229": [-1.55, -2.74, -3.17], "N237": [1.61, -2.75, -3.19], "N271": [-1.54, -4.58, -0.61], "N263": [1.56, -4.58, -0.62]}}, "change of HSE06's formation energy in a cell of twice the area, eV": 0.1, "higher_forms_without_the_electronic_search": {"r²SCAN": [{"eV_higher": 0.1, "net_spin_moment_mu_B": 1, "new_bonds_angstrom": {"N257–N261": 1.47, "N261–N297": 1.44}, "broken_bonds_angstrom": {"Ga245–N261": 3.72, "N261–Al273": 2.94, "N261–Ga288": 3.68}}, {"eV_higher": 0.17, "net_spin_moment_mu_B": 1, "new_bonds_angstrom": {"N261–N270": 1.47, "N261–N297": 1.46}, "broken_bonds_angstrom": {"Ga245–N261": 3.74, "N261–Al273": 3.74, "N261–Ga288": 3.02}}, {"eV_higher": 0.24, "net_spin_moment_mu_B": 1, "new_bonds_angstrom": {"N257–N261": 1.43, "N261–N297": 1.3}, "broken_bonds_angstrom": {"Ga245–N261": 3.51, "N261–Al273": 3.07, "N261–Ga288": 3.55, "N297–Ga318": 2.68}}, {"eV_higher": 0.39, "net_spin_moment_mu_B": 1, "new_bonds_angstrom": {"N257–N261": 1.25}, "broken_bonds_angstrom": {"N257–Ga285": 3.36, "N261–Ga288": 3.4}}]}}, {"charge": "+1", "formation_energy_eV": {"HSE06": 7.23, "HISS": 6.78, "r²SCAN": 7.49}, "in_HSE06": {"net_spin_moment_mu_B": 0, "atoms": [{"atom": "N257", "bonds_angstrom": {"Al241": 1.897, "Ga285": 1.938, "Ga277": 1.938}, "bond_angles_degrees": [115.0, 116.1, 116.1], "iao_charge": -0.63, "iao_charge_in_the_clean_stack": -0.91}, {"atom": "N261", "bonds_angstrom": {"Al273": 1.895, "Ga288": 1.943, "Ga245": 1.952}, "bond_angles_degrees": [113.2, 115.6, 118.4], "iao_charge": -0.63, "iao_charge_in_the_clean_stack": -0.91}, {"atom": "N297", "bonds_angstrom": {"Al305": 1.907, "Ga309": 1.95, "Ga318": 1.95}, "bond_angles_degrees": [114.8, 116.8, 116.8], "iao_charge": -0.63, "iao_charge_in_the_clean_stack": -0.91}, {"atom": "N270", "bonds_angstrom": {"Al274": 1.895, "Ga279": 1.943, "Ga254": 1.952}, "bond_angles_degrees": [113.3, 115.6, 118.5], "iao_charge": -0.63, "iao_charge_in_the_clean_stack": -0.91}], "distances_across_the_defect_angstrom": {"N257–N297": 3.58, "N261–N297": 3.58, "N297–N270": 3.58, "N257–N261": 3.61, "N257–N270": 3.61, "N261–N270": 3.69}, "largest_move_of_a_host_atom_angstrom": {"within 5 Å": 0.27, "beyond": 0.03}, "hirshfeld_spins": {"N270": -0.75, "N261": -0.75, "N257": 0.75, "N297": 0.74}, "localised_orbitals": [{"eV": 1.18, "spin": "down", "filling": 0.0, "share_on_the_near_atoms": 0.81, "largest_shares": {"N257": 0.36, "N297": 0.33}}, {"eV": 1.22, "spin": "up", "filling": 0.0, "share_on_the_near_atoms": 0.83, "largest_shares": {"N270": 0.35, "N261": 0.35}}, {"eV": 1.66, "spin": "up", "filling": 0.0, "share_on_the_near_atoms": 0.83, "largest_shares": {"N261": 0.37, "N270": 0.36}}], "included_correction_for_periodic_images_eV": 0.1, "near_atoms_angstrom": {"N297": [0.0, -0.03, 2.2], "N257": [0.0, -2.06, -0.75], "N261": [-1.85, 1.04, -0.69], "N270": [1.85, 1.04, -0.69], "N233": [0.0, -0.03, -3.15], "Ga318": [1.64, 0.95, 2.57], "Ga309": [-1.64, 0.95, 2.57], "Ga277": [-1.63, -2.76, 0.02], "Ga245": [-1.6, 0.93, -2.62], "Ga285": [1.64, -2.76, 0.02], "Ga254": [1.6, 0.93, -2.62], "Al305": [0.0, -1.89, 2.59], "Al241": [0.0, -1.84, -2.64], "Al273": [-3.25, -0.03, 0.02], "Al274": [3.25, -0.02, 0.02], "Ga288": [-1.6, 2.83, 0.02], "Ga279": [1.6, 2.83, 0.02]}}, "change of HSE06's formation energy in a cell of twice the area, eV": -0.01, "higher_forms_without_the_electronic_search": {"r²SCAN": [{"eV_higher": 1.04, "net_spin_moment_mu_B": 0, "new_bonds_angstrom": {"Ga245–Ga288": 2.82, "N257–N261": 1.42, "N261–N297": 1.38}, "broken_bonds_angstrom": {"Ga245–N261": 3.37, "N261–Al273": 3.18, "N261–Ga288": 3.4}}, {"eV_higher": 1.08, "net_spin_moment_mu_B": 0, "new_bonds_angstrom": {"N257–N261": 1.25}, "broken_bonds_angstrom": {"N257–Ga285": 3.35, "N261–Ga288": 3.4}}, {"eV_higher": 1.18, "net_spin_moment_mu_B": 0, "new_bonds_angstrom": {"N261–N297": 1.19}, "broken_bonds_angstrom": {"N261–Ga288": 2.37, "N297–Al305": 3.46, "N297–Ga309": 2.86, "N297–Ga318": 3.36}}, {"eV_higher": 1.29, "net_spin_moment_mu_B": 2, "new_bonds_angstrom": {"N257–N261": 1.47, "N261–N297": 1.45}, "broken_bonds_angstrom": {"Ga245–N261": 3.47, "N261–Al273": 2.84, "N261–Ga288": 3.49}}, {"eV_higher": 1.41, "net_spin_moment_mu_B": 0}, {"eV_higher": 1.72, "net_spin_moment_mu_B": 0, "new_bonds_angstrom": {"N257–N261": 1.55, "N261–N297": 1.5}, "broken_bonds_angstrom": {"Ga245–N261": 3.56, "N261–Ga288": 3.54}}, {"eV_higher": 2.22, "net_spin_moment_mu_B": 0, "new_bonds_angstrom": {"N261–N269": 1.71}, "broken_bonds_angstrom": {"N269–Ga282": 2.98}}, {"eV_higher": 2.28, "net_spin_moment_mu_B": 4, "new_bonds_angstrom": {"N257–N261": 1.32}, "broken_bonds_angstrom": {"Al241–N257": 3.0, "N257–Ga277": 2.75, "N257–Ga285": 3.66}}]}}, {"charge": "0", "formation_energy_eV": {"HSE06": 7.85, "HISS": 8.12, "r²SCAN": 7.45}, "in_HSE06": {"net_spin_moment_mu_B": 3, "atoms": [{"atom": "N257", "bonds_angstrom": {"Al241": 1.872, "Ga285": 1.915, "Ga277": 1.915}, "bond_angles_degrees": [114.0, 114.9, 115.0], "iao_charge": -0.73, "iao_charge_in_the_clean_stack": -0.91}, {"atom": "N261", "bonds_angstrom": {"Al273": 1.874, "Ga288": 1.923, "Ga245": 1.927}, "bond_angles_degrees": [112.4, 114.9, 117.8], "iao_charge": -0.7, "iao_charge_in_the_clean_stack": -0.91}, {"atom": "N297", "bonds_angstrom": {"Al305": 1.879, "Ga309": 1.924, "Ga318": 1.924}, "bond_angles_degrees": [113.9, 116.1, 116.1], "iao_charge": -0.72, "iao_charge_in_the_clean_stack": -0.91}, {"atom": "N270", "bonds_angstrom": {"Al274": 1.875, "Ga279": 1.925, "Ga254": 1.928}, "bond_angles_degrees": [112.5, 114.9, 117.8], "iao_charge": -0.7, "iao_charge_in_the_clean_stack": -0.91}], "distances_across_the_defect_angstrom": {"N257–N297": 3.47, "N261–N297": 3.49, "N297–N270": 3.49, "N257–N261": 3.51, "N257–N270": 3.51, "N261–N270": 3.61}, "largest_move_of_a_host_atom_angstrom": {"within 5 Å": 0.22, "beyond": 0.02}, "hirshfeld_spins": {"N270": 0.63, "N261": 0.62, "N257": 0.58, "N297": 0.58}, "hyperfine_couplings_MHz": [{"atom": "N270", "isotope": "N-14", "isotropic": 11.6, "principal_values": [0.5, 0.7, 33.5]}, {"atom": "N261", "isotope": "N-14", "isotropic": 11.6, "principal_values": [0.7, 0.9, 33.3]}, {"atom": "N257", "isotope": "N-14", "isotropic": 12.0, "principal_values": [1.8, 1.9, 32.3]}, {"atom": "N297", "isotope": "N-14", "isotropic": 11.9, "principal_values": [1.6, 1.8, 32.1]}], "localised_orbitals": [{"eV": 0.42, "spin": "down", "filling": 1.0, "share_on_the_near_atoms": 0.77, "largest_shares": {"N257": 0.19, "N297": 0.19, "N261": 0.15, "N270": 0.14}}, {"eV": 1.75, "spin": "down", "filling": 0.0, "share_on_the_near_atoms": 0.83, "largest_shares": {"N257": 0.25, "N261": 0.21, "N270": 0.2, "N297": 0.07}}, {"eV": 1.78, "spin": "down", "filling": 0.0, "share_on_the_near_atoms": 0.82, "largest_shares": {"N297": 0.31, "N257": 0.22, "N261": 0.12, "N270": 0.09}}, {"eV": 1.85, "spin": "down", "filling": 0.0, "share_on_the_near_atoms": 0.83, "largest_shares": {"N270": 0.29, "N261": 0.24, "N297": 0.15, "N257": 0.06}}], "included_correction_for_periodic_images_eV": 0.0, "near_atoms_angstrom": {"N257": [0.0, -2.0, -0.72], "N297": [0.0, -0.03, 2.13], "N261": [-1.8, 1.01, -0.67], "N270": [1.81, 1.01, -0.67], "Ga309": [-1.61, 0.94, 2.54], "Ga318": [1.61, 0.94, 2.54], "Al241": [0.0, -1.82, -2.58], "Al305": [0.0, -1.86, 2.56], "Ga245": [-1.59, 0.92, -2.58], "Ga254": [1.59, 0.92, -2.58], "N233": [0.0, -0.02, -3.17], "Ga285": [1.61, -2.73, 0.02], "Ga277": [-1.6, -2.74, 0.02], "Al273": [-3.21, -0.02, 0.02], "Al274": [3.21, -0.02, 0.02], "Ga288": [-1.59, 2.8, 0.01], "Ga279": [1.59, 2.8, 0.01]}}, "change of HSE06's formation energy in a cell of twice the area, eV": 0.0, "higher_forms_without_the_electronic_search": {"HSE06": [{"eV_higher": 0.08, "net_spin_moment_mu_B": 1}], "r²SCAN": [{"eV_higher": 0.15, "net_spin_moment_mu_B": 1}, {"eV_higher": 2.03, "net_spin_moment_mu_B": 1, "new_bonds_angstrom": {"Ga245–Ga288": 2.78, "N257–N261": 1.47, "N261–N297": 1.46}, "broken_bonds_angstrom": {"Ga245–N261": 3.33, "N261–Al273": 2.78, "N261–Ga288": 3.37}}]}}, {"charge": "−1", "formation_energy_eV": {"HSE06": 9.2, "HISS": 9.73, "r²SCAN": 8.33}, "in_HSE06": {"net_spin_moment_mu_B": 2, "atoms": [{"atom": "N257", "bonds_angstrom": {"Al241": 1.884, "Ga277": 1.923, "Ga285": 1.923}, "bond_angles_degrees": [116.1, 116.1, 116.1], "iao_charge": -0.63, "iao_charge_in_the_clean_stack": -0.91}, {"atom": "N261", "bonds_angstrom": {"Al273": 1.806, "Ga288": 1.868, "Ga245": 1.872}, "bond_angles_degrees": [109.6, 113.1, 116.8], "iao_charge": -0.96, "iao_charge_in_the_clean_stack": -0.91}, {"atom": "N297", "bonds_angstrom": {"Al305": 1.886, "Ga309": 1.932, "Ga318": 1.933}, "bond_angles_degrees": [115.4, 117.7, 117.8], "iao_charge": -0.64, "iao_charge_in_the_clean_stack": -0.91}, {"atom": "N270", "bonds_angstrom": {"Al274": 1.806, "Ga279": 1.867, "Ga254": 1.872}, "bond_angles_degrees": [109.6, 113.1, 116.8], "iao_charge": -0.97, "iao_charge_in_the_clean_stack": -0.91}], "distances_across_the_defect_angstrom": {"N261–N297": 3.47, "N297–N270": 3.47, "N257–N261": 3.5, "N257–N270": 3.5, "N261–N270": 3.51, "N257–N297": 3.58}, "largest_move_of_a_host_atom_angstrom": {"within 5 Å": 0.25, "beyond": 0.02}, "hirshfeld_spins": {"N257": 0.73, "N297": 0.72}, "hyperfine_couplings_MHz": [{"atom": "N257", "isotope": "N-14", "isotropic": 17.4, "principal_values": [-1.6, -1.5, 55.4]}, {"atom": "N297", "isotope": "N-14", "isotropic": 17.3, "principal_values": [-1.6, -1.5, 55.1]}, {"atom": "Al241", "isotope": "Al-27", "isotropic": -13.9, "principal_values": [-14.7, -14.5, -12.7]}, {"atom": "N261", "isotope": "N-14", "isotropic": 4.0, "principal_values": [1.9, 2.2, 7.8]}], "localised_orbitals": [{"eV": 0.39, "spin": "up", "filling": 1.0, "share_on_the_near_atoms": 0.74, "largest_shares": {"N270": 0.3, "N261": 0.3}}, {"eV": 0.42, "spin": "down", "filling": 1.0, "share_on_the_near_atoms": 0.74, "largest_shares": {"N270": 0.28, "N261": 0.27, "N297": 0.05, "N257": 0.04}}, {"eV": 0.77, "spin": "up", "filling": 1.0, "share_on_the_near_atoms": 0.77, "largest_shares": {"N270": 0.34, "N261": 0.32}}, {"eV": 1.05, "spin": "down", "filling": 1.0, "share_on_the_near_atoms": 0.8, "largest_shares": {"N261": 0.34, "N270": 0.34}}, {"eV": 2.15, "spin": "down", "filling": 0.0, "share_on_the_near_atoms": 0.82, "largest_shares": {"N297": 0.36, "N257": 0.25, "N261": 0.06, "N270": 0.06}}, {"eV": 2.44, "spin": "down", "filling": 0.0, "share_on_the_near_atoms": 0.83, "largest_shares": {"N257": 0.43, "N297": 0.3}}], "included_correction_for_periodic_images_eV": 0.1, "near_atoms_angstrom": {"N261": [-1.76, 0.97, -0.62], "N270": [1.76, 0.97, -0.62], "N257": [0.0, -2.06, -0.74], "N297": [0.0, -0.03, 2.2], "Ga254": [1.59, 0.92, -2.48], "Ga245": [-1.59, 0.92, -2.48], "Ga318": [1.63, 0.95, 2.52], "Ga309": [-1.63, 0.95, 2.52], "Ga288": [-1.59, 2.73, -0.02], "Ga279": [1.59, 2.73, -0.02], "N233": [0.0, -0.02, -3.17], "Al273": [-3.18, 0.03, -0.01], "Al274": [3.18, 0.03, -0.01], "Al241": [0.0, -1.81, -2.61], "Ga285": [1.63, -2.74, 0.02], "Ga277": [-1.63, -2.74, 0.02], "Al305": [0.0, -1.88, 2.58]}}, "change of HSE06's formation energy in a cell of twice the area, eV": -0.01, "higher_forms_without_the_electronic_search": {"r²SCAN": [{"eV_higher": 0.64, "net_spin_moment_mu_B": 0}, {"eV_higher": 2.06, "net_spin_moment_mu_B": 0, "new_bonds_angstrom": {"N261–N269": 1.71}, "broken_bonds_angstrom": {"N269–Ga282": 2.97}}, {"eV_higher": 2.3, "net_spin_moment_mu_B": 0, "new_bonds_angstrom": {"N1–N297": 1.75, "N257–Al305": 2.0}, "broken_bonds_angstrom": {"N1–Al305": 2.71}}]}}, {"charge": "−2", "formation_energy_eV": {"HSE06": 10.9, "HISS": 11.85, "r²SCAN": 9.58}, "in_HSE06": {"net_spin_moment_mu_B": 1, "atoms": [{"atom": "N257", "bonds_angstrom": {"Al241": 1.879, "Ga277": 1.922, "Ga285": 1.922}, "bond_angles_degrees": [115.4, 117.1, 117.1], "iao_charge": -0.62, "iao_charge_in_the_clean_stack": -0.91}, {"atom": "N261", "bonds_angstrom": {"Al273": 1.799, "Ga245": 1.851, "Ga288": 1.859}, "bond_angles_degrees": [111.2, 114.9, 116.8], "iao_charge": -0.98, "iao_charge_in_the_clean_stack": -0.91}, {"atom": "N297", "bonds_angstrom": {"Al305": 1.797, "Ga309": 1.856, "Ga318": 1.857}, "bond_angles_degrees": [113.9, 117.5, 117.5], "iao_charge": -0.98, "iao_charge_in_the_clean_stack": -0.91}, {"atom": "N270", "bonds_angstrom": {"Al274": 1.799, "Ga254": 1.851, "Ga279": 1.859}, "bond_angles_degrees": [111.2, 114.9, 116.7], "iao_charge": -0.98, "iao_charge_in_the_clean_stack": -0.91}], "distances_across_the_defect_angstrom": {"N297–N270": 3.5, "N261–N297": 3.5, "N257–N270": 3.54, "N257–N261": 3.54, "N257–N297": 3.55, "N261–N270": 3.57}, "largest_move_of_a_host_atom_angstrom": {"within 5 Å": 0.25, "beyond": 0.09}, "hirshfeld_spins": {"N257": 0.74}, "hyperfine_couplings_MHz": [{"atom": "N257", "isotope": "N-14", "isotropic": 35.4, "principal_values": [-3.4, -2.9, 112.5]}, {"atom": "Ga285", "isotope": "Ga-69", "isotropic": -104.4, "principal_values": [-106.0, -105.5, -101.8]}, {"atom": "Ga277", "isotope": "Ga-69", "isotropic": -104.3, "principal_values": [-105.9, -105.3, -101.8]}, {"atom": "Al241", "isotope": "Al-27", "isotropic": -28.6, "principal_values": [-30.3, -29.7, -25.9]}], "localised_orbitals": [{"eV": 1.24, "spin": "up", "filling": 1.0, "share_on_the_near_atoms": 0.79, "largest_shares": {"N270": 0.24, "N261": 0.24, "N297": 0.21}}, {"eV": 1.32, "spin": "down", "filling": 1.0, "share_on_the_near_atoms": 0.8, "largest_shares": {"N270": 0.26, "N261": 0.23, "N297": 0.2}}, {"eV": 1.32, "spin": "up", "filling": 1.0, "share_on_the_near_atoms": 0.78, "largest_shares": {"N297": 0.25, "N261": 0.22, "N270": 0.22}}, {"eV": 1.39, "spin": "down", "filling": 1.0, "share_on_the_near_atoms": 0.79, "largest_shares": {"N297": 0.26, "N261": 0.23, "N270": 0.2}}, {"eV": 2.67, "spin": "down", "filling": 0.0, "share_on_the_near_atoms": 0.83, "largest_shares": {"N257": 0.68}}], "included_correction_for_periodic_images_eV": 0.37, "near_atoms_angstrom": {"N270": [1.78, 0.99, -0.65], "N261": [-1.79, 0.99, -0.65], "N297": [0.0, -0.06, 2.17], "N257": [0.0, -2.07, -0.75], "Ga318": [1.56, 0.9, 2.5], "Ga309": [-1.56, 0.9, 2.5], "Ga254": [1.6, 0.93, -2.49], "Ga245": [-1.6, 0.93, -2.49], "Ga288": [-1.59, 2.72, -0.01], "Ga279": [1.59, 2.72, -0.01], "Al305": [0.0, -1.81, 2.58], "Al274": [3.17, 0.04, 0.0], "Al273": [-3.17, 0.04, 0.0], "Al241": [0.0, -1.8, -2.61], "N233": [0.0, -0.02, -3.17], "Ga285": [1.62, -2.73, 0.04], "Ga277": [-1.62, -2.73, 0.04]}}, "change of HSE06's formation energy in a cell of twice the area, eV": 0.03, "higher_forms_without_the_electronic_search": {"r²SCAN": [{"eV_higher": 0.06, "net_spin_moment_mu_B": 1}]}}, {"charge": "−3", "formation_energy_eV": {"HSE06": 13.01, "HISS": 14.44, "r²SCAN": 11.21}, "in_HSE06": {"net_spin_moment_mu_B": 0, "atoms": [{"atom": "N257", "bonds_angstrom": {"Al241": 1.787, "Ga285": 1.839, "Ga277": 1.839}, "bond_angles_degrees": [114.2, 116.0, 116.0], "iao_charge": -0.99, "iao_charge_in_the_clean_stack": -0.91}, {"atom": "N261", "bonds_angstrom": {"Al273": 1.794, "Ga245": 1.847, "Ga288": 1.848}, "bond_angles_degrees": [112.0, 114.7, 118.3], "iao_charge": -0.99, "iao_charge_in_the_clean_stack": -0.91}, {"atom": "N297", "bonds_angstrom": {"Al305": 1.797, "Ga309": 1.847, "Ga318": 1.847}, "bond_angles_degrees": [115.8, 118.9, 118.9], "iao_charge": -0.99, "iao_charge_in_the_clean_stack": -0.91}, {"atom": "N270", "bonds_angstrom": {"Al274": 1.794, "Ga254": 1.847, "Ga279": 1.848}, "bond_angles_degrees": [112.0, 114.7, 118.4], "iao_charge": -0.99, "iao_charge_in_the_clean_stack": -0.91}], "distances_across_the_defect_angstrom": {"N257–N270": 3.53, "N257–N261": 3.53, "N261–N297": 3.57, "N297–N270": 3.57, "N257–N297": 3.59, "N261–N270": 3.61}, "largest_move_of_a_host_atom_angstrom": {"within 5 Å": 0.3, "beyond": 0.05}, "localised_orbitals": [{"eV": 0.93, "spin": "both", "filling": 1.0, "share_on_the_near_atoms": 0.72, "largest_shares": {"N297": 0.17, "N261": 0.15, "N270": 0.15, "N257": 0.14}}, {"eV": 1.63, "spin": "both", "filling": 1.0, "share_on_the_near_atoms": 0.78, "largest_shares": {"N297": 0.39, "N261": 0.14, "N270": 0.14}}, {"eV": 1.69, "spin": "both", "filling": 1.0, "share_on_the_near_atoms": 0.8, "largest_shares": {"N270": 0.23, "N257": 0.22, "N261": 0.16, "N297": 0.09}}, {"eV": 1.77, "spin": "both", "filling": 1.0, "share_on_the_near_atoms": 0.79, "largest_shares": {"N257": 0.29, "N261": 0.23, "N270": 0.16}}], "included_correction_for_periodic_images_eV": 0.85, "near_atoms_angstrom": {"N257": [0.0, -2.03, -0.74], "N270": [1.8, 1.01, -0.65], "N261": [-1.8, 1.01, -0.65], "N297": [0.0, -0.04, 2.25], "Ga245": [-1.58, 0.92, -2.48], "Ga254": [1.58, 0.92, -2.48], "Ga309": [-1.56, 0.91, 2.5], "Ga318": [1.56, 0.91, 2.5], "Al241": [0.0, -1.82, -2.51], "Ga277": [-1.54, -2.7, 0.0], "Ga285": [1.54, -2.7, 0.0], "Al305": [0.0, -1.81, 2.56], "Al274": [3.16, 0.03, 0.0], "Al273": [-3.16, 0.03, 0.0], "Ga279": [1.59, 2.73, -0.01], "Ga288": [-1.59, 2.73, -0.01], "N233": [0.0, -0.03, -3.17]}}, "change of HSE06's formation energy in a cell of twice the area, eV": 0.03}], "agreement_of_the_functionals": {"formation_energies_of_one_sign": "8 of 8"}, "run_times": ["r²SCAN relaxation in our DFT code, 36 runs (319 to 320 atoms): 90 to 889 s each on 16 vCPUs (AMD EPYC, AMD EPYC 9755, Intel Xeon, Intel Xeon 6975P-C).", "search of the defect's forms with the learned potential PET-MAD, 2 runs (319 atoms): 382 to 503 s each on 16 vCPUs (AMD EPYC).", "r²SCAN single point with a search for lower states in our DFT code, 13 runs (319 to 320 atoms): 120 to 1,063 s each on 32 vCPUs (AMD EPYC, AMD EPYC 9755, Intel Xeon).", "r²SCAN rough single points on the proposed forms in our DFT code, 6 runs (319 atoms): 247 to 663 s each on 16 vCPUs (AMD EPYC, Intel Xeon).", "r²SCAN relaxation in our DFT code, 35 runs (319 atoms): 158 to 1,433 s each on 32 vCPUs (AMD EPYC, AMD EPYC 9755, Intel Xeon).", "relaxations with a learned potential, and not DFT, 16 runs (319 atoms): 8 to 14 s each on one shared H100.", "HSE06 relaxation in our DFT code, 13 runs (319 to 320 atoms): 224 to 1,935 s each on 32 vCPUs (AMD EPYC, Intel Xeon).", "HSE06 single point with a search for lower states in our DFT code (320 atoms): 52 s on one H200.", "HSE06 single point with a search for lower states in our DFT code, 20 runs (319 atoms): 53 to 396 s each on one H100.", "HISS single point with a search for lower states in our DFT code, 8 runs (319 atoms): 69 to 228 s each on one H100.", "HISS single point with a search for lower states in our DFT code (320 atoms): 78 s on one H200.", "TASK single point with a search for lower states in our DFT code, 8 runs (319 atoms): 15 to 50 s each on one H100.", "TASK single point with a search for lower states in our DFT code (320 atoms): 158 s on 32 vCPUs (AMD EPYC).", "HSE06 relaxation in our DFT code (640 atoms): 900 s on 60 vCPUs (AMD EPYC).", "HSE06 relaxation in our DFT code, 8 runs (639 atoms): 54 to 150 s each on one H100."]}